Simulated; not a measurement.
{"material": "NbRh₃ on AlGaN₂(0001)", "family": "contacts to nitride semiconductors", "design": {"semiconductor": "AlGaN2", "face": "(0001)", "contact": "NbRh3"}, "name": "NbRh₃ on AlGaN₂(0001)", "semiconductor": "AlGaN2", "semiconductor_face": "(0001)", "contact": "NbRh3", "contact_structure": "relaxed from COD 1539040", "contact_space_group": "Pm-3m", "spin": "none, so any magnetic order is left out", "terminating_element": null, "segregated_element": null, "method": "Periodic cells of alternating semiconductor and contact, each with two interfaces and its own orientation of the contact, which takes the strain. The learned potential PET-MAD chose each cell's endings and arrangement. Our DFT code then relaxed all but the semiconductor's middle in r²SCAN (PAW, 480 eV). A barrier joins r²SCAN's Fermi level to the bulk's HSE06 band edges through the electrostatic potential in that middle, with spin–orbit coupling in the valence edge. It is the named face's, and the interface energy is the mean of that face's and the opposite one's. The interface energy is against the bulk semiconductor and the strained contact, whose strain energy is the learned potential's, at the chemical potentials given, which are in the middle of any range that is left free, and against the pure element for any added atoms. That with no reservoir has each cell at the potentials that favour it least, of those that the two crystals allow with the difference between the two mixed elements held as given. A relaxation has settled once its forces are under 0.12 eV/Å and the next step promises under 0.03 eV, or once they are under 0.35 eV/Å and two steps have gained under 0.03 eV.", "check_against_measurements": {"summary": "This method failed its comparison with measurements on such contacts. Against published electron barriers of 13 contacts on GaN and AlN, it was 1.16 eV off (root mean square), though studies of n-type and p-type layers differ by more than that among themselves. Within one study, the difference between two contacts was 1.00 eV off, which is worse than the 0.42 eV of predicting none. AlGaN₂, BN, most compounds and interface energies are unchecked. That comparison came before the search was made to favour stoichiometric faces, and a rerun of most of its cases was still worse than predicting none. The calculated gaps of GaN and AlN are 3.15 and 5.61 eV, against a measured 3.43 (Liu et al., MRS Proceedings) and 6.02 (Physical Review B 82, 075208, 2010). So these values are this method's, and aren't known to be a real contact's.", "properties": {}}, "notes": ["with one cell, the barrier is that of the arrangement found, and another search could give a different one", "across this face the ordered alloy is a stack of pure planes, and each face is tried with only three of its four endings, so which parent compound's layer the contact meets, and a surplus of up to a plane, needn't be a preference", "on this polar face the barrier is rough, as the potential's slope in the semiconductor's middle is followed in a straight line to the face", "every interface is clean and at 0 K; the search lets the outer 3 to 4 Å of each crystal mix, which for a reactive metal can take up most or all of the contact, as that may be only 11 Å thick", "the search is short and can miss the lowest arrangement, and the barriers have no image lowering or band bending", "the k-mesh is shifted to leave out the zone's centre, so states at a band's very edge aren't sampled; a negative barrier means that the Fermi level lies in the band, and its size is rough", "VASP supplied the band edges' small steps from the k-mesh to the true extrema, and the spin–orbit shift", "the two mixed elements' chemical potentials differ as the energies of formation of AlN and GaN do, or as nearly as the contact allows", "in choosing the cells, any more or less N than a stoichiometric face has was priced at whichever end of the semiconductor's range of chemical potentials favours it least", "AlGaN₂ is an ordered crystal, which stands for the alloy with equal parts", "the search could add or remove outer atoms, so the element that meets the contact needn't be the one that usually ends this face"], "electron_barrier_eV": 2.48, "hole_barrier_eV": 1.7, "hse06_band_gap_eV": 4.18, "interface_energy_J_per_m2": 1.9, "interface_energy_with_no_reservoir_J_per_m2": 1.9, "values_are": "means over the cells", "cells_without_a_result": 0, "barrier_standard_error_eV": 0.27, "barrier_standard_error_is": "from the 0.27 eV by which such a contact's cells usually scatter", "chemical_potentials_against_the_elements_eV": {"Al": -2.6, "Ga": -0.65, "N": -0.65, "Nb": -1.15, "Rh": -0.38}, "cells": [{"contact_face": "(111)", "contact_strains_percent": [-0.4, -0.4], "area_angstrom2": 25.7, "formula": "Al12Ga15N27Nb6Rh18", "electron_barrier_eV": 2.48, "hole_barrier_eV": 1.7, "interface_energy_J_per_m2": 1.9, "rough_electron_barrier_at_the_opposite_face_eV": 1.42, "k_mesh": [6, 6, 1], "largest_force_eV_per_angstrom": 0.108, "relaxation_settled": true, "thickest_mixed_layer_angstrom": 0.0, "contact_atoms": 24, "contact_atoms_over_3.6_angstrom_from_the_semiconductors": 16, "structure_from_the_learned_potential": {"lattice_angstrom": [[0.0, 5.448, 0.0], [-4.718, -2.724, 0.0], [-0.015, 1.818, 36.611]], "species": ["Nb", "Rh", "Rh", "Rh", "Rh", "Rh", "Rh", "Nb", "N", "N", "N", "Ga", "Ga", "Ga", "N", "N", "N", "Al", "Al", "Al", "N", "N", "N", "Ga", "Ga", "Ga", "N", "N", "N", "Al", "Al", "Al", "N", "N", "N", "Ga", "Ga", "Ga", "N", "N", "N", "Al", "Al", "Al", "N", "N", "N", "Ga", "Ga", "Ga", "N", "N", "N", "Al", "Al", "Al", "N", "N", "N", "Ga", "Ga", "Ga", "Nb", "Rh", "Rh", "Rh", "Rh", "Rh", "Rh", "Nb", "Nb", "Rh", "Rh", "Rh", "Nb", "Rh", "Rh", "Rh"], "cartesian_positions_angstrom": [[-1.572, 0.912, -14.709], [-3.971, -0.498, -14.71], [-1.589, 3.69, -14.711], [-3.874, 2.255, -14.712], [-0.863, 2.326, -12.583], [-3.152, 0.814, -12.584], [-0.699, 5.036, -12.584], [-3.142, 3.636, -12.19], [-3.138, -0.082, -10.547], [-1.646, 2.755, -10.549], [-4.653, -2.679, -10.548], [-0.051, 1.847, -9.85], [-3.148, 1.753, -9.85], [-1.517, 4.566, -9.851], [-1.563, 4.544, -7.91], [-3.146, 1.804, -7.91], [-0.009, 1.821, -7.909], [-4.715, -2.722, -7.308], [-3.145, -0.005, -7.308], [-1.576, 2.726, -7.308], [-3.146, -0.001, -5.436], [-0.0, 0.002, -5.435], [-1.575, 2.725, -5.435], [-4.719, -0.907, -4.75], [-1.573, 4.541, -4.75], [-3.146, 1.816, -4.75], [-4.718, -0.908, -2.798], [-1.573, 4.54, -2.798], [-3.145, 1.816, -2.798], [-3.145, 0.0, -2.226], [0.0, 0.0, -2.226], [-1.573, 2.724, -2.226], [-3.145, 0.0, -0.334], [0.0, 0.0, -0.334], [-1.573, 2.724, -0.334], [-4.718, -0.908, 0.334], [-1.573, 4.54, 0.334], [-3.145, 1.816, 0.334], [-4.718, -0.908, 2.3], [-1.573, 4.54, 2.3], [-3.145, 1.816, 2.3], [-3.145, 0.0, 2.872], [0.0, 0.0, 2.872], [-1.573, 2.724, 2.872], [-3.147, 0.001, 4.768], [-0.001, 0.001, 4.762], [-1.574, 2.725, 4.772], [-4.716, -0.912, 5.429], [-1.57, 4.546, 5.429], [-3.152, 1.818, 5.429], [-4.713, -0.917, 7.395], [-1.566, -0.898, 7.395], [-3.157, 1.818, 7.395], [-1.573, 2.725, 7.931], [-3.145, 0.001, 7.958], [-4.718, -2.722, 7.993], [-1.574, 2.725, 9.799], [-3.147, 0.001, 9.855], [-0.002, 0.0, 9.942], [-0.022, 1.856, 10.56], [-1.597, 4.502, 10.561], [-3.102, 1.816, 10.56], [-0.009, 0.004, 13.03], [-0.004, 2.724, 12.963], [-2.374, 1.358, 12.962], [-2.371, 4.097, 12.963], [-1.58, -0.005, 15.189], [-3.95, -1.36, 15.189], [-3.938, 1.371, 15.189], [-1.586, 2.729, 15.078], [-3.157, 0.004, 17.469], [-0.792, 4.083, 17.417], [-3.155, 2.732, 17.418], [-0.803, 1.363, 17.418], [-0.013, 0.004, 19.667], [-2.376, 1.365, 19.65], [-0.01, 2.72, 19.65], [-2.367, -1.355, 19.65]]}, "structure_relaxed_in_r2scan": {"lattice_angstrom": [[0.0, 5.448, 0.0], [-4.718, -2.724, 0.0], [-0.01, 1.824, 36.609]], "species": ["Nb", "Rh", "Rh", "Rh", "Rh", "Rh", "Rh", "Nb", "N", "N", "N", "Ga", "Ga", "Ga", "N", "N", "N", "Al", "Al", "Al", "N", "N", "N", "Ga", "Ga", "Ga", "N", "N", "N", "Al", "Al", "Al", "N", "N", "N", "Ga", "Ga", "Ga", "N", "N", "N", "Al", "Al", "Al", "N", "N", "N", "Ga", "Ga", "Ga", "N", "N", "N", "Al", "Al", "Al", "N", "N", "N", "Ga", "Ga", "Ga", "Nb", "Rh", "Rh", "Rh", "Rh", "Rh", "Rh", "Nb", "Nb", "Rh", "Rh", "Rh", "Nb", "Rh", "Rh", "Rh"], "cartesian_positions_angstrom": [[-1.569, 0.906, -14.684], [-3.963, -0.492, -14.714], [-1.582, 3.67, -14.722], [-3.889, 2.248, -14.721], [-0.864, 2.33, -12.577], [-3.152, 0.813, -12.583], [-0.699, 5.035, -12.584], [-3.144, 3.638, -12.286], [-3.14, -0.061, -10.525], [-1.628, 2.749, -10.527], [-4.67, -2.686, -10.523], [-0.046, 1.845, -9.858], [-3.149, 1.763, -9.862], [-1.525, 4.566, -9.86], [-1.567, 4.542, -7.894], [-3.146, 1.81, -7.894], [-0.006, 1.821, -7.892], [-4.716, -2.722, -7.315], [-3.145, -0.002, -7.314], [-1.576, 2.725, -7.314], [-3.145, -0.003, -5.424], [0.003, 0.001, -5.424], [-1.575, 2.726, -5.424], [-4.719, -0.908, -4.755], [-1.571, 4.541, -4.755], [-3.145, 1.814, -4.755], [-4.718, -0.908, -2.798], [-1.573, 4.54, -2.798], [-3.145, 1.816, -2.798], [-3.145, 0.0, -2.226], [0.0, 0.0, -2.226], [-1.573, 2.724, -2.226], [-3.145, 0.0, -0.334], [0.0, 0.0, -0.334], [-1.573, 2.724, -0.334], [-4.718, -0.908, 0.334], [-1.573, 4.54, 0.334], [-3.145, 1.816, 0.334], [-4.718, -0.908, 2.3], [-1.573, 4.54, 2.3], [-3.145, 1.816, 2.3], [-3.145, 0.0, 2.872], [0.0, 0.0, 2.872], [-1.573, 2.724, 2.872], [-3.145, -0.0, 4.761], [-0.001, 0.0, 4.755], [-1.573, 2.723, 4.766], [-4.715, -0.914, 5.429], [-1.57, 4.544, 5.429], [-3.152, 1.816, 5.429], [-4.715, -0.92, 7.387], [-1.569, -0.899, 7.386], [-3.156, 1.818, 7.386], [-1.574, 2.724, 7.939], [-3.148, 0.0, 7.963], [-4.72, -2.726, 7.999], [-1.574, 2.724, 9.799], [-3.147, 0.0, 9.848], [-0.001, -0.002, 9.93], [-0.021, 1.852, 10.565], [-1.598, 4.504, 10.567], [-3.104, 1.815, 10.57], [-0.012, -0.005, 13.05], [0.004, 2.729, 12.957], [-2.37, 1.356, 12.959], [-2.374, 4.105, 12.958], [-1.582, 0.005, 15.199], [-3.942, -1.36, 15.198], [-3.934, 1.367, 15.198], [-1.58, 2.733, 15.04], [-3.155, -0.001, 17.476], [-0.795, 4.086, 17.412], [-3.149, 2.728, 17.414], [-0.802, 1.37, 17.413], [-0.01, 0.006, 19.634], [-2.372, 1.371, 19.651], [-0.005, 2.723, 19.649], [-2.361, -1.355, 19.648]]}}], "run_times": ["structure search with the learned potential PET-MAD, 2 runs (78 to 138 atoms): 539 to 566 s each on 16 vCPUs (AMD EPYC, Intel Xeon).", "r²SCAN relaxation in our DFT code (78 atoms): 117 s on 16 vCPUs (AMD EPYC).", "r²SCAN single point in our DFT code (78 atoms): 349 s on 16 vCPUs (AMD EPYC)."]}